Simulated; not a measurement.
{"formula": "YScAu4", "space_group": "P4/mmm", "property": "electric field gradients and quadrupole couplings", "method": {"name": "r²SCAN", "program": "dft", "known_error": "These runs use's own PAW data, which differ from the ground state's."}, "notes": ["The gradients are for atoms at rest. Vzz is the tensor's principal value of largest size. A coupling is the size of eQVzz/h, for the isotope's tabulated quadrupole moment Q (Stone, IAEA, INDC(NDS)-0833, 2021). A site's number counts its element's sites in the structure's order.", "Spin–orbit coupling is left out, which can move the gradients at and beside Au. In our tests it moved some heavy elements' by next to nothing, and Bi's in Bi₂Se₃ by over half."], "caution": "Some of these results are doubtful; see the notes after them.", "structure": {"cell": {"a": 3.634, "c": 8.902}, "sites": [["Y", "1a", 0, 0, 0], ["Sc", "1d", 0.5, 0.5, 0.5], ["Au", "2g", 0, 0, 0.342], ["Au", "2h", 0.5, 0.5, 0.1737]], "relaxed_in": "r²SCAN", "starting_structure": "a calculated one from the Open Quantum Materials Database"}, "values": {"sites": {"Y": {"Vzz_1e21_V_per_m2": null}, "Sc": {"Vzz_1e21_V_per_m2": -0.65, "asymmetry": 0.0, "isotope": "45Sc", "quadrupole_coupling_size_MHz": 3.44, "highest_NQR_line_MHz": 0.736}, "Au1": {"Vzz_1e21_V_per_m2": -13.3, "asymmetry": 0.0, "Vzz_axis": "along c (along its bonds to Au and Y)", "isotope": "197Au", "quadrupole_coupling_size_MHz": 176, "highest_NQR_line_MHz": 87.8}, "Au2": {"Vzz_1e21_V_per_m2": -12.2, "asymmetry": 0.0, "Vzz_axis": "along c (along its bonds to Au and Sc)", "isotope": "197Au", "quadrupole_coupling_size_MHz": 161, "highest_NQR_line_MHz": 80.5}}}, "ground_state": {"method": "r²SCAN", "program": "dft", "energy_above_hull_meV_per_atom": 16, "magnetic_order": "none"}, "notes_on_the_results": {"notes": ["In 10²¹ V/m², Vzz comes out as −0.18 (asymmetry 0.00) at Y. That isn't given as a value, since it changes much with the k-points.", "By Löwdin's projections in the DFT code, Au1's d orbitals hold 9.66 electrons, and dxy + dx²−y² − (dxz + dyz)/2 − dz² is +0.02, with z along the axis of Vzz; Au2's d orbitals hold 9.63 electrons, and dxy + dx²−y² − (dxz + dyz)/2 − dz² is +0.02, with z along the axis of Vzz. These counts move charge from anions to cations, so they compare only between sites with like neighbours, and to about 0.03 electron. A positive imbalance makes Vzz more positive, but uneven p orbitals, which aren't counted, often outweigh it.", "The gradient at Au1 and Au2 is less sure than the known error says. Those of linear gold(I) were 11 to 38% too small, and those of square-planar gold(III) up to 1.9 mm/s off, most of all where the measured one is near zero.", "At Sc, a coarser mesh of k-points may change the gradient by up to a quarter, or by 0.04 × 10²¹ V/m² where it is small."]}, "run_times": {"this_property": ["r²SCAN single point with electric field gradients (6 atoms, 3,380 k-points): 46 s on 4 vCPUs (Intel Xeon).", "r²SCAN single point with electric field gradients on a coarser k-mesh as a check (6 atoms, 1,568 k-points): 19 s on 4 vCPUs (Intel Xeon).", "r²SCAN single point (6 atoms, 726 k-points): 16 s on 4 vCPUs (AMD EPYC).", "Together these used 5.4 vCPU-minutes."]}}